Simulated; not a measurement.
{"formula": "NdFe2Si2", "space_group": "I4/mmm", "property": "surface energy and work function", "of": {"face": "(0 0 1)", "terminations": ["Si, with 2 Fe at 1.39 Å beneath it as cut", "Nd, with Si at 1.24 Å beneath it as cut"]}, "method": {"name": "r²SCAN on a slab", "program": "our DFT code", "known_error": "In our r²SCAN tests on four faces of Fe and Ni, work functions were 0.25 to 1.0 eV too low, and Fe's mean surface energy matched measurement; other magnets' are untested."}, "notes": ["The slab was started in the crystal's magnetic order, and no other was tried at the face.", "The surface stress is rough: in our test on one face of a metal, it went from 0.8 to 1.9 N/m with the mesh and the thickness.", "The moments are sizes, for each element's outermost atoms, however deep those lie. Each is within a sphere whose radius is about 0.4 of its atom's shortest bond, so a change in that bond at the face changes the value by that alone.", "The cut breaks 25.5 Nd–Fe (3.29 Å), 25.5 Nd–Si (3.06 Å) and 6.4 Si–Si (2.48 Å) bonds per nm², for the two new faces together.", "The slab's two sides differ, so its energy and stress are their means, and any pair of numbers is in the order of the terminations.", "The slab is bare and stoichiometric. A learned potential (PET-OMat) chose its cut and starting positions, from which r²SCAN relaxed it, with its middle held. A reconstruction may have been missed, and no other thickness was tried.", "The remaining notes are on the crystal's structure and ground state.", "Nd is calculated as trivalent, with its 4f electrons held in the core, so their moment and levels are left out. Its PAW file is pslibrary's, regenerated with an added f projector that was set by agreement with VASP.", "r²SCAN can give a metal moments that are too large, or that the real one lacks, and can choose the wrong order."], "structure": {"cell": {"a": 3.958, "c": 10.526}, "sites": [["Nd", "2a", 0, 0, 0], ["Fe", "4d", 0, 0.5, 0.25], ["Si", "4e", 0, 0, 0.3821]], "relaxed_in": "r²SCAN", "starting_structure": "a calculated one from the Materials Project", "slab": {"atoms": 15, "thickness_A": 15.8, "surface_cell": {"a": 3.96, "b": 3.96, "gamma": 90.0}}}, "values": {"mean_surface_energy_J_per_m2": 1.79, "work_function_eV": [4.53, 2.5], "mean_tensile_surface_stress_averaged_over_directions_N_per_m": 0.5, "outer_atoms_move_out_from_slab_middle_A": [{"Si": -0.3}, {"Nd": -0.16}], "moment_within_spheres_of_topmost_atoms_μB": [{"Fe": 2.3}, {"Fe": 2.73}], "their_moment_within_spheres_in_the_crystal_μB": [{"Fe": 2.66}, {"Fe": 2.66}]}, "ground_state": {"method": "r²SCAN", "program": "our DFT code", "energy_above_hull_meV_per_atom": 0, "magnetic_order_without_4f_moments": "ferromagnetic"}, "notes_on_the_results": {"notes": ["Another cut of this face gives 1.86 J/m²."]}, "run_times": {"this_property": ["The learned potential PET-OMat, first guess at the structure, which DFT may not use (5 atoms): 12 s on 4 vCPUs (AMD EPYC).", "The learned potential PET-OMat, screening and relaxations of candidate slabs, 3 runs (at most 96 atoms): from 33 s (1 face) to 2.5 min (13 faces) on 16 vCPUs (AMD EPYC), summing to 4.0 min.", "Our DFT code, r²SCAN relaxation in a fixed cell, 5 runs (spin-polarised, cell with vacuum): from 34 s (15 atoms, 100 k-points, 5 steps) to 2.6 min (30 atoms, 40 k-points, 6 steps) on 16 vCPUs (AMD EPYC), summing to 7.2 min.", "Our DFT code, r²SCAN single point, 9 runs (spin-polarised): from 20 s (10 atoms, 1,300 k-points) to 2.6 min (30 atoms, 70 k-points, cell with vacuum) on 16 vCPUs (AMD EPYC), summing to 10 min.", "Our DFT code, r²SCAN single point (5 atoms, 2,450 k-points, spin-polarised): 1.9 min on 4 vCPUs (AMD EPYC).", "Together these used 5.9 vCPU-hours.", "These runs were for 5 cuts of its faces together."]}}